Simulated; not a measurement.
{"formula": "K2EuTa5O15", "space_group": "Pbam", "property": "a calculation that gave no result", "of": {"calculation": "magnetocrystalline anisotropy", "settings": {"functional": "r2SCAN", "self-consistent": true}}, "method": {"name": "magnetocrystalline anisotropy, for the crystal as relaxed in r²SCAN", "program": "dft"}, "notes": ["The remaining notes are on the crystal's structure and ground state.", "r²SCAN puts Eu's filled 4f levels too high, which narrows the gap of a compound of divalent Eu or closes it, and its volume can be 5% too small. It also binds trivalent Eu too weakly, by about 0.6 eV for each Eu atom beyond its usual error, in our test against measurement.", "Beside the open 4f shell of trivalent Ce, Eu or Yb, the gap in r²SCAN usually opens at the 4f levels, and was 4 to 8 times too narrow in our tests on five oxides.", "r²SCAN can choose the wrong magnetic order, or give one to a crystal that really has none."], "caution": "The crystal's structure or ground state is in some doubt; see the notes after the results.", "structure": {"cell": {"a": 12.507, "b": 12.631, "c": 3.907}, "sites": [["K", "4g", 0.1651, 0.3258, 0], ["Eu", "2a", 0, 0, 0], ["Ta", "2d", 0, 0.5, 0.5], ["Ta", "4h", 0.074, 0.788, 0.5], ["Ta", "4h", 0.2139, 0.0785, 0.5], ["O", "2c", 0, 0.5, 0], ["O", "4g", 0.0809, 0.8112, 0], ["O", "4g", 0.1921, 0.0729, 0], ["O", "4h", 0.0021, 0.6557, 0.5], ["O", "4h", 0.0686, 0.1479, 0.5], ["O", "4h", 0.1168, 0.947, 0.5], ["O", "4h", 0.1594, 0.4948, 0.5], ["O", "4h", 0.2153, 0.7161, 0.5]], "relaxed_in": "r²SCAN", "starting_structure": "a measured one from the Crystallography Open Database"}, "ground_state": {"method": "r²SCAN", "program": "dft", "energy_above_hull_meV_per_atom": 0, "magnetic_order": "ferromagnetic", "kind_of_order_is_decided_in_this_method": false}, "notes_on_the_results": {"notes": ["The anisotropy is not settled, since the spins' response to spin–orbit coupling comes out unstable. An unstable response may be the method's fault, or the calculated collinear order may be no minimum.", "The remaining notes are on the crystal's structure and ground state.", "The crystal's relaxation began in space group P4/mbm with 46 atoms in the primitive cell, and didn't keep that symmetry.", "Its Eu has a moment of about 6 μB, which marks it as trivalent, or nearly so. The real trivalent ion has no moment in its ground state, since its orbital moment, which is left out here, cancels its spin. r²SCAN also puts its one empty majority-spin 4f level at or just above the Fermi level, which closes any real gap or makes it far too narrow.", "The magnetic order is undecided, since no other order was obtained on this structure."]}, "run_times": {"this_calculation": ["r²SCAN single point with force-theorem magnetic anisotropy, stopped by an error, 3 runs (46 atoms, 32 k-points, spin-polarised): 3.2 to 6.6 min each on 16 vCPUs (AMD EPYC), summing to 13 min."]}}